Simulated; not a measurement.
{"formula": "Ti4AgGa5", "space_group": "P4/mmm", "property": "plasma frequency and Fermi velocity", "method": {"name": "r²SCAN", "program": "The DFT code and BoltzTraP2 26.3.1", "known_error": "In our tests on 28 metals, its plasma frequencies missed the measured ones by 13% in the median and were mostly too high, most of all in the magnets Fe and FeSn, at 1.7 and 2.6 times the measured."}, "notes": ["BoltzTraP2 interpolated the bands from 900 irreducible k-points. The sums over the Fermi surface are at 300 K, without spin–orbit coupling. The plasma frequency is Drude's, unscreened. All electrons are taken to have one mean free path λ, which isn't calculated. Correlations that make electrons heavier are left out."], "structure": {"cell": {"a": 2.819, "c": 19.684}, "sites": [["Ti", "2g", 0, 0, 0.2022], ["Ti", "2g", 0, 0, 0.4003], ["Ag", "1a", 0, 0, 0], ["Ga", "1d", 0.5, 0.5, 0.5], ["Ga", "2h", 0.5, 0.5, 0.1052], ["Ga", "2h", 0.5, 0.5, 0.3016]], "relaxed_in": "r²SCAN", "starting_structure": "a calculated one from the Alexandria database"}, "values": {"plasma_frequency_eV": 4.25, "rms_fermi_velocity_1e5_m_per_s": 4.49, "resistivity_times_mean_free_path_1e-16_ohm_m2": 12.7, "lowest_plasma_frequency_eV": 3.43, "highest_plasma_frequency_eV": 4.61, "resistivity_times_mean_free_path_along_best_axis_1e-16_ohm_m2": 10.9, "resistivity_times_mean_free_path_along_worst_axis_1e-16_ohm_m2": 18.9}, "ground_state": {"method": "r²SCAN", "program": "dft", "energy_above_hull_meV_per_atom": 53, "magnetic_order": "none"}, "notes_on_the_results": {"notes": ["The plasma frequency is 4.61 eV in the ab plane and 3.43 along c, with a root mean square of 4.25. On their own k-mesh, these sums have 0.54 states per eV and atom at the Fermi level.", "The resistivity times λ is 10.9 × 10⁻¹⁶ Ω m² in the ab plane and 18.9 along c, with a harmonic mean of 12.7."]}, "run_times": {"this_property": ["r²SCAN single point with band energies (10 atoms, 288 k-points, bands at 70 k-points): 31 s on 4 vCPUs (Intel Xeon).", "r²SCAN single point with band energies, 6 runs (10 atoms, 288 k-points): from 13 s (bands at 364 k-points) to 27 s (bands at 900 k-points) on 16 vCPUs (Intel Xeon), summing to 2.0 min.", "BoltzTraP2, band interpolation and Boltzmann transport, 4 runs (10 atoms): from 4 s (6 bands, 70 irreducible k-points) to 8 s (7 bands, 900 irreducible k-points) on 4 vCPUs (AMD EPYC), summing to 21 s.", "Together these used 35 vCPU-minutes."]}}